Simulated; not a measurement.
{"formula": "NaFe(PO4)F", "space_group": "Pbcn", "property": "magnetic ground state among collinear orders", "method": {"name": "r²SCAN+U (U = 2.5 eV on Fe)", "program": "dft", "known_error": "On oxides and halides with a U in our tests, it told rightly whether a magnet has a net moment or is an antiferromagnet in 158 of 184, missed measured ordered moments by 0.3 μB on average, and gave an order to 10 of 11 that really have none. Its competing phases and elements may have used any of our builds. Put on one zero, their energies agreed within 0.13 meV per atom in nine of ten, but about one magnetic run in fifty ended in another state."}, "notes": ["The moments are spins alone, and a site's is that within a sphere whose radius is about 0.4 of its atom's shortest bond.", "A label such as O1 counts that element's sites, in the structure's order.", "A real form can lie above another if it is made at high pressure or temperature. DFT can also misrank two forms, as r²SCAN puts rutile above anatase, and hcp Co above bcc.", "In our tests on oxides, the gap in r²SCAN with a U missed measured ones by 0.5 eV on average, and was about as often too wide as too narrow."], "caution": "Some of these results are doubtful; see the notes after them.", "structure": {"cell": {"a": 5.091, "b": 14.116, "c": 11.387}, "sites": [["Na", "8d", 0.2407, 0.2524, 0.1591], ["Fe", "8d", 0.2155, 0.0218, 0.6672], ["P", "8d", 0.1995, 0.3882, 0.9049], ["O", "8d", 0.0959, 0.411, 0.6173], ["O", "8d", 0.1441, 0.0299, 0.345], ["O", "8d", 0.2304, 0.2073, 0.3567], ["O", "8d", 0.2546, 0.3926, 0.038], ["F", "4c", 0, 0.4126, 0.25], ["F", "4c", 0, 0.8763, 0.25]], "relaxed_in": "r²SCAN+U (U = 2.5 eV on Fe)", "starting_structure": "a measured one from the Crystallography Open Database"}, "values": {"magnetic_order": "antiferromagnetic", "kind_of_order_is_decided_in_this_method": true, "net_moment_μB_per_formula_unit": 0.0, "site_moments_μB": {"Fe": [3.98, -3.98], "O1": [0.1, -0.1], "O2": [0.12, -0.12], "O4": [0.1, -0.1], "F2": [0.13, -0.13]}, "list_of_orders": [{"order": "the ground state's order (spins opposed in none of the Fe–Fe pairs at 2.89 Å, all at 3.45 Å, none at 4.44 Å and half at 7.07 Å)", "energy_meV_per_magnetic_atom": -17.0}, {"order": "spins opposed in none of the Fe–Fe pairs at 2.89 Å, all at 3.45 Å, all at 4.44 Å and half at 7.07 Å", "energy_meV_per_magnetic_atom": -12.9}, {"order": "spins opposed in all of the Fe–Fe pairs at 2.89 Å, all at 3.45 Å, all at 4.44 Å and none at 7.07 Å", "energy_meV_per_magnetic_atom": -12.9}, {"order": "spins opposed in all of the Fe–Fe pairs at 2.89 Å, all at 3.45 Å, all at 4.44 Å and half at 7.07 Å", "energy_meV_per_magnetic_atom": -12.9}, {"order": "parallel spins", "energy_meV_per_magnetic_atom": 0}]}, "ground_state": {"method": "r²SCAN+U", "program": "dft", "energy_above_hull_meV_per_atom": 48}, "notes_on_the_results": {"notes": ["By their coarse meshes of k-points, the list's energies can be several meV off.", "The crystal lies 48 meV per atom above another structure of this formula, one from our own calculations in space group C2/c.", "Spins are parallel out to 2.89 Å, and opposed in all of the Fe–Fe pairs at 3.46 Å and in none at 4.44 Å. The spins form (110) layers 2.1 to 2.7 Å apart, two up and two down.", "This is the lowest state found from 34 collinear starts. The list's distances and energies, per Fe, are from rougher runs with fewer k-points, on the structure relaxed from parallel spins. With the two compared states relaxed and with the full k-points, this state lies 17.8 meV per Fe below parallel spins. The list leaves out further states, from −12.9 up."]}}